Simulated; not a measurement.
{"formula": "Sr3GeN", "space_group": "Pm-3m", "property": "magnetocrystalline anisotropy and orbital moments", "method": {"name": "r²SCAN with spin–orbit coupling, by second variation with a local stand-in for r²SCAN's exchange–correlation kernel in the spins' response", "program": "dft", "known_error": "We haven't tested its orbital moments against measurements."}, "notes": ["These values belong to the calculated collinear order, which may well not be the real one, and another order would have others.", "Orbital moments are means over a site's atoms, within atomic spheres, in second variation, and positive where parallel to the atom's spin.", "The finest k-mesh has 250 points, with 83 empty bands and a smearing of 0.1 eV."], "caution": "The crystal's structure or ground state is in some doubt; see the notes after the results.", "values": {"anisotropy_constant_MJ_per_m3": null, "spin_magnetisation_T": 0.06, "orbital_moments_μB": {"spins along a": {"Ge": 0.008}}}, "structure": {"cell": {"a": 5.128}, "sites": [["Sr", "3c", 0, 0.5, 0.5], ["Ge", "1a", 0, 0, 0], ["N", "1b", 0.5, 0.5, 0.5]], "relaxed_in": "r²SCAN+rVV10", "starting_structure": "a calculated one from the Alexandria database"}, "ground_state": {"method": "r²SCAN+rVV10", "program": "dft", "energy_above_hull_meV_per_atom": 48, "magnetic_order": "ferromagnetic"}, "notes_on_the_results": {"notes": ["Spin–orbit coupling is added to the collinear state by second variation. In r²SCAN the spin moments within atomic spheres are Ge 0.37 μB.", "The crystal and its order are cubic, so to second order in the coupling no direction is favoured. The fourth-order constant that is left isn't calculated. In a metal it is usually some hundredths of a MJ/m³, but can be much more where an atom has a large orbital moment.", "The remaining notes are on the crystal's structure and ground state.", "DFT often gives a metal weak moments that the real one lacks, so this one's may not be real."]}, "run_times": {"this_property": ["r²SCAN single point with force-theorem magnetic anisotropy (5 atoms, 250 k-points, spin-polarised): 25 s on 4 vCPUs (AMD EPYC)."]}}